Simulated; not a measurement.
{"fragment": "N2O", "formula": "N2O", "covered_by": "CH2CHCH2*, 3 in the cell, or 2.9 a nm²", "face": "Ru(0001)", "about": "Part of a network of reactions for the thermal atomic layer deposition of Ru on itself. The slab was cut from the crystal at rev-vdW-DF2's lattice (a = 2.711, c = 4.276 Å), and is 6.4 Å thick, with its lowest 50% of atoms held. In rev-vdW-DF2's tests of this slab with Cl, CO and an adatom, a finer k-mesh than the energies' moved an energy of adsorption by up to 0.01 eV (0.5%), a wider cell (where the site was the same) by 0.01 eV (0.6%), and more held layers by 0.07 eV (3.3%), where the percentages are of those energies' mean size.", "method": "Plane-wave PAW DFT in our DFT code. rev-vdW-DF2 made the structures and vibrations, from starts that learned potentials proposed, and r²SCAN+rVV10, optB88-vdW and RPBE are single points on those structures. optB88-vdW is close kin to rev-vdW-DF2, so their agreement shows little. RPBE has no dispersion, so it binds large fragments too weakly, to the slab and to each other. A star marks what is adsorbed. Energies are electronic, with no zero-point energy unless they say so. PET-MAD ran with D3 dispersion. The slab is Ru64, with its lowest 32 atoms held, in a cell of 1.02 nm² by 22.5 Å, with a dipole correction. Its k-mesh is 2×2 shifted for structures and 3×3 shifted for energies, which are extrapolated from a Gaussian smearing of 0.2 eV. Each energy had a search for lower electronic states. rev-vdW-DF2's also tested for a magnet, and the other methods have spin only where it found one. In a bond or a structure the slab's atoms are marked (s) and the layer's (l), and z is from the slab's highest atom under the layer alone. Atoms count as bonded within 1.22 times the sum of their covalent radii plus 0.1 Å, and hollows of different stacking aren't told apart. Wavenumbers are with the slab held still, so by the reduced mass the stretch of a bond to one of its atoms is too low, by up to about half where that atom is much the lighter. The layer is held still too, so the stretch of a heavy atom's bond to one of its light atoms can be several times too low. The layer's copies are spectators, and whatever the equation names is added to them. Every structure has that same count, which stay whole on the slab but are arranged anew, and its energy is taken against the layer alone, as its own search arranged it, which needn't be the lowest way. What is added can squeeze the spectators into the rest of a small cell, which can cost more than on a wide face at this coverage. Only a metal atom that is added, bare or in a complex, may bond to spectators, and not if one of its ligands is their like. Any other bond to one counts as another species, and so as another step. Whether such a layer would form, or last at a process's temperature, isn't tested here.", "the_layer_alone_in_rev-vdW-DF2": {"copies_by_their_bonds": {"C to 1 Ru (×3)": 2, "C to 1 Ru; C to 2 Ru (×2)": 1}}, "known_errors": ["Against 9 binding energies of H, O and small molecules on Ru, Rh and Ir, derived from measurements, the mean absolute error was 0.33 eV (29% of the mean size) in rev-vdW-DF2, 0.49 (43%) in r²SCAN+rVV10, 0.33 (29%) in optB88-vdW and 0.29 (25%) in RPBE. In rev-vdW-DF2, all of them were too strong. RPBE's error is mostly that of NH₃ and two alkanes, which it binds too weakly or not at all. In rev-vdW-DF2, 7 differences between them of over 0.2 eV (0.61 on average) were 25% off, and 100% had the right sign. So rev-vdW-DF2 missed our pass mark (0.2 eV and 25%, with differences under 50% off and 85% right in sign). Trends between faces are barely tested. No measured case had a halogen, a precursor or a large ligand, or was on Mo or a compound.", "That check is of clean faces. Among spectators only two values were checked, water's binding among O on Ru and CO's barrier to burning among O on Rh (with 0.44 of a layer, against the measured 0.5), and the mean absolute error was 0.18 eV (20% of the mean size) in rev-vdW-DF2, 0.33 (37%) in r²SCAN+rVV10, 0.18 (21%) in optB88-vdW and 0.27 (30%) in RPBE. These are too few for a pass.", "A lower arrangement may exist. A fragment that is no step's reactant has seldom had such a start.", "Of 161 random states and tops on covered faces, a search twice as long from another seed found one lower by over 0.1 eV for 29 (18%), by 1.12 eV at most, and only a higher one for 25. It found one for 1 of the 2 that had none.", "In 14 random cases with no spin in the narrower cells, VASP's r²SCAN+rVV10 gave the saddles' heights over their two ends within 0.008 eV of this program's on average (1.0% of their mean size), and 0.04 eV at worst."], "search": "The learned potential PET-MAD relaxed 56 starts, and then 48 changes to the lowest. The starts brought the free molecule down onto the layer or into a hole in it, or took its poses from the clean face, so a lower form may lie behind a barrier. Another learned potential relaxed the lowest again. DFT relaxed 5 of the proposed structures.", "reaction": "N2O(g) → N2O*", "its_energy_eV": {"covered": {"rev-vdW-DF2": -1.56, "r²SCAN+rVV10": -1.8, "optB88-vdW": -1.52, "RPBE": -0.26, "range": "1.54 eV, 120% of their mean size (0.28 eV without RPBE)", "signs": "agree"}}, "entrance": "PET-MAD pressed the molecule through the layer onto the slab and lifted it off in several ways, and DFT relaxed only the highest point of the lowest one or two, with the height of its centre held and springs that keep its bonds from stretching far, which can raise it. A point whose layer then moved by over 0.8 Å is passed over, so the easiest way in may be lower. It lay 3.9 Å from the slab, and at -0.29 eV against the free molecule in rev-vdW-DF2. So no clear barrier over the gas was seen, but the potential may hide one further in.", "in_rev-vdW-DF2": {"bonded": "N to 3 Ru; N to 1 Ru; O to 1 Ru", "bonds_to_the_slab_Å": {"N1–Ru(s)": [2.0, 2.1, 2.14], "N2–Ru(s)": [2.14], "O3–Ru(s)": [2.1]}, "own_bonds_Å": {"N1–N2": 1.37, "N2–O3": 1.39}, "bader_charge_e": -1.27, "bader_charges_e": {"N1": -0.62, "N2": -0.03, "O3": -0.62}, "work_function_eV": {"the_layer_alone": 3.92, "with_it": 4.31}, "wavenumbers_cm-1": "170 197 298 342 445 461 670 718 876", "to_the_nearest_spectators_Å": ["O3–H(l) 2.33", "N2–H(l) 2.40", "N1–H(l) 2.55"], "structure_Å": "N1 0.00 0.00 1.27; N2 -0.31 1.16 1.93; O3 -1.68 1.38 1.95; Ru(s) -1.19 -0.86 -0.08; Ru(s) 1.52 -0.80 0.00; Ru(s) 0.20 1.57 -0.10; Ru(s) -2.47 1.51 0.01; H(l) -2.94 -0.50 2.48; H(l) 1.95 1.64 2.57; H(l) 0.50 -2.19 2.47"}, "notes": ["So that value says nothing of the layer's effect, and isn't given."], "run_times": ["a search for a fragment's layers with the learned potential PET-MAD (136 atoms): 3,846 s on 16 vCPUs (AMD EPYC).", "anneals by molecular dynamics, and relaxations with a learned potential, and not DFT (88 atoms): 125 s on one shared H100.", "relaxations with a learned potential, and not DFT, 2 runs (88 to 91 atoms): 2 s each on one shared H100.", "rev-vdW-DF2 relaxation of a slab in our DFT code, 9 runs (88 to 91 atoms): 64 to 412 s each on 16 vCPUs (AMD EPYC, Intel Xeon).", "rev-vdW-DF2 single point on a slab in our DFT code, with a search for lower electronic states, 6 runs (88 to 91 atoms): 24 to 612 s each on 16 vCPUs (AMD EPYC, Intel Xeon).", "a search for a fragment's poses with the learned potential PET-MAD (67 atoms): 562 s on 16 vCPUs (AMD EPYC).", "a search for a fragment's poses among spectators with the learned potential PET-MAD (91 atoms): 680 s on 16 vCPUs (AMD EPYC).", "r²SCAN+rVV10 single point on a slab in our DFT code, with a search for lower electronic states, 4 runs (88 to 91 atoms): 158 to 257 s each on 16 vCPUs (AMD EPYC, Intel Xeon).", "optB88-vdW single point on a slab in our DFT code, with a search for lower electronic states, 4 runs (88 to 91 atoms): 51 to 175 s each on 16 vCPUs (AMD EPYC, Intel Xeon).", "RPBE single point on a slab in our DFT code, with a search for lower electronic states, 4 runs (88 to 91 atoms): 42 to 137 s each on 16 vCPUs (AMD EPYC, Intel Xeon).", "rev-vdW-DF2 force constants of an adsorbate by finite differences in our DFT code (91 atoms): 251 s on 16 vCPUs (AMD EPYC).", "rev-vdW-DF2 relaxation with a molecule's height held in our DFT code, with the learned potential PET-MAD choosing the steps, 2 runs (91 atoms): 278 to 343 s each on 16 vCPUs (Intel Xeon)."]}